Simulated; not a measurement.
{"material": "amorphous Er₂Si₂O₇ on 4H-SiC", "family": "amorphous insulators on GaN and silicon carbide", "design": {"channel": "4H-SiC", "host": "Er", "guest": "Si", "share": 0.5, "nitrogen": 0}, "what": "one periodic stack of amorphous Er₂Si₂O₇ and 4H-SiC(0001), with two interfaces", "formula": "Er18C120H24O75Si138", "method": "Quenched from the melt with the learned potential PET-MAD, and partly relaxed in r²SCAN (our DFT code) with the channel's inner planes held. The barriers use this stack's line-up, HSE06 edges for the channel, and dielectric-dependent PBE0 edges for the vibrating glass. The channel is two mirrored halves, whose backs are capped with hydrogen and face each other across a gap.", "check_against_measurements": {"summary": "Barriers for holes were compared with 18 photoemission values from three groups, mostly of simple oxides on GaN. A change of insulator within one group's values was 0.63 eV off, against 1.03 eV for predicting no change, but among the metal oxides alone it was hardly better than predicting no change. Barriers for electrons failed the same check (1.6 eV off, no better than no change), and oxynitrides, the interface's own dipole and the other properties are unchecked.", "properties": {"barrier for holes": {"bar": "missed, with an error in a change of 0.63 eV, where 0.5 was allowed and predicting no change gives 1.03", "least_change_taken_as_resolved": "0.65 eV"}}, "failed": {"barrier for electrons": "an error in a change of 1.63 eV, against a bar of 0.50 and 1.60 for predicting no change"}}, "known_limit": "Against 12 measured cases on GaN and SiC, ten of this method's conduction edges were within about 0.8 eV, as often high as low. MgO's was about 3 eV too low, and that of an oxide of Al and Ti 1.5 eV too high. So a change in the barrier for electrons between insulators was no better than predicting none. Where our DFT code holds a lanthanide's 4f shell in the core, it uses pslibrary's PAW files with an added f projector. That projector was set by agreement with VASP, so a repeat in VASP isn't wholly independent.", "caveats": ["The learned potential treated Er as Y. DFT has Er with its 4f shell in the core, so the edges leave out any 4f levels.", "By our own rule, a cell is partly crystallised if its cations' strongest Bragg peak is over half a perfect crystal's. Glassy ones have 0.15 to 0.4 of it, and some lie between.", "The hybrid's gaps of these glasses can miss those of real films by about 2 eV either way. Silica's is 9.9 eV against a measured 8.9 (Afanas'ev and Stesmans, 2000), and MgO's barriers on GaN are 2.3 eV for holes and 0.1 for electrons, against a measured 1.2 and 2.8 (Supardan and colleagues, 2019)."], "against_photoemission": "This very pair wasn't compared. In the check's SiO₂ on 4H-SiC, the insulator's conduction edge over the channel's valence edge is 0.13 eV above one group's measured value, and the barrier for holes is 0.88 eV above one group's measured value. This design may miss by another amount.", "quench_ps": 13.8, "partly_crystallised": false, "strongest_bragg_peak_of_the_cations": 0.217, "barriers_ev": {"electrons": 1.639, "holes": 2.525}, "r2scan_gap_at_one_k_point_ev": 2.811, "largest_force_left_ev_angstrom": 0.079, "structure_from_learned_potential": {"lattice_angstrom": [[9.228, 5.328, 0.0], [-9.228, 5.328, 0.0], [0.0, 0.0, 44.868]], "sites_fractional": [["Si", 0.9989, 0.5024, 0.6111], ["Si", 0.1647, 0.8345, 0.6112], ["Si", 0.9982, 0.0068, 0.6121], ["Si", 0.1676, 0.3397, 0.6112], ["Si", 0.3353, 0.6706, 0.6092], ["Si", 0.33, 0.1687, 0.613], ["Si", 0.4988, 0.5005, 0.6102], ["Si", 0.6646, 0.8337, 0.6111], ["Si", 0.5002, 0.0017, 0.6117], ["Si", 0.6653, 0.3311, 0.6129], ["Si", 0.836, 0.6694, 0.6105], ["Si", 0.8307, 0.1689, 0.6101], ["C", 0.1665, 0.6685, 0.597], ["C", 0.3313, 0.0021, 0.5984], ["C", 0.1664, 0.1719, 0.5979], ["C", 0.3334, 0.5023, 0.596], ["C", 0.5002, 0.8352, 0.5963], ["C", 0.4992, 0.3331, 0.5982], ["C", 0.6675, 0.6669, 0.5975], ["C", 0.8306, 0.0006, 0.5968], ["C", 0.6641, 0.1682, 0.5966], ["C", 0.8316, 0.4998, 0.5975], ["C", 0.0001, 0.8381, 0.5971], ["C", 0.0015, 0.3378, 0.5972], ["Si", 0.1665, 0.6669, 0.5546], ["Si", 0.3328, 0.0005, 0.5555], ["Si", 0.1666, 0.1676, 0.5552], ["Si", 0.3329, 0.4999, 0.5542], ["Si", 0.5003, 0.834, 0.5545], ["Si", 0.4999, 0.3328, 0.5553], ["Si", 0.6671, 0.6668, 0.5548], ["Si", 0.8326, 0.9998, 0.5549], ["Si", 0.6659, 0.167, 0.5549], ["Si", 0.8326, 0.4994, 0.555], ["Si", 0.0001, 0.8345, 0.5549], ["Si", 0.0006, 0.3344, 0.5548], ["C", 0.1667, 0.5, 0.5408], ["C", 0.3333, 0.8333, 0.5408], ["C", 0.1667, 1.0, 0.5408], ["C", 0.3333, 0.3333, 0.5408], ["C", 0.5, 0.6667, 0.5408], ["C", 0.5, 0.1667, 0.5408], ["C", 0.6667, 0.5, 0.5408], ["C", 0.8333, 0.8333, 0.5408], ["C", 0.6667, 1.0, 0.5408], ["C", 0.8333, 0.3333, 0.5408], ["C", 0.0, 0.6667, 0.5408], ["C", 0.0, 0.1667, 0.5408], ["Si", 0.1667, 0.5, 0.4985], ["Si", 0.3333, 0.8333, 0.4985], ["Si", 0.1667, 1.0, 0.4985], ["Si", 0.3333, 0.3333, 0.4985], ["Si", 0.5, 0.6667, 0.4985], ["Si", 0.5, 0.1667, 0.4985], ["Si", 0.6667, 0.5, 0.4985], ["Si", 0.8333, 0.8333, 0.4985], ["Si", 0.6667, 1.0, 0.4985], ["Si", 0.8333, 0.3333, 0.4985], ["Si", 0.0, 0.6667, 0.4985], ["Si", 0.0, 0.1667, 0.4985], ["C", 0.1667, 0.6667, 0.4845], ["C", 0.3333, 0.0, 0.4845], ["C", 0.1667, 0.1667, 0.4845], ["C", 0.3333, 0.5, 0.4845], ["C", 0.5, 0.8333, 0.4845], ["C", 0.5, 0.3333, 0.4845], ["C", 0.6667, 0.6667, 0.4845], ["C", 0.8333, 0.0, 0.4845], ["C", 0.6667, 0.1667, 0.4845], ["C", 0.8333, 0.5, 0.4845], ["C", 0.0, 0.8333, 0.4845], ["C", 0.0, 0.3333, 0.4845], ["Si", 0.1667, 0.6667, 0.4424], ["Si", 0.3333, 0.0, 0.4424], ["Si", 0.1667, 0.1667, 0.4424], ["Si", 0.3333, 0.5, 0.4424], ["Si", 0.5, 0.8333, 0.4424], ["Si", 0.5, 0.3333, 0.4424], ["Si", 0.6667, 0.6667, 0.4424], ["Si", 0.8333, 0.0, 0.4424], ["Si", 0.6667, 0.1667, 0.4424], ["Si", 0.8333, 0.5, 0.4424], ["Si", 0.0, 0.8333, 0.4424], ["Si", 0.0, 0.3333, 0.4424], ["C", 1.0, 0.5, 0.4285], ["C", 0.1667, 0.8333, 0.4285], ["C", 0.0, 0.0, 0.4285], ["C", 0.1667, 0.3333, 0.4285], ["C", 0.3333, 0.6667, 0.4285], ["C", 0.3333, 0.1667, 0.4285], ["C", 0.5, 0.5, 0.4285], ["C", 0.6667, 0.8333, 0.4285], ["C", 0.5, 1.0, 0.4285], ["C", 0.6667, 0.3333, 0.4285], ["C", 0.8333, 0.6667, 0.4285], ["C", 0.8333, 0.1667, 0.4285], ["Si", 1.0, 0.5, 0.3863], ["Si", 0.1667, 0.8333, 0.3863], ["Si", 0.0, 0.0, 0.3863], ["Si", 0.1667, 0.3333, 0.3863], ["Si", 0.3333, 0.6667, 0.3863], ["Si", 0.3333, 0.1667, 0.3863], ["Si", 0.5, 0.5, 0.3863], ["Si", 0.6667, 0.8333, 0.3863], ["Si", 0.5, 1.0, 0.3863], ["Si", 0.6667, 0.3333, 0.3863], ["Si", 0.8333, 0.6667, 0.3863], ["Si", 0.8333, 0.1667, 0.3863], ["C", 0.1667, 0.6667, 0.3723], ["C", 0.3333, 0.0, 0.3723], ["C", 0.1667, 0.1667, 0.3723], ["C", 0.3333, 0.5, 0.3723], ["C", 0.5, 0.8333, 0.3723], ["C", 0.5, 0.3333, 0.3723], ["C", 0.6667, 0.6667, 0.3723], ["C", 0.8333, 0.0, 0.3723], ["C", 0.6667, 0.1667, 0.3723], ["C", 0.8333, 0.5, 0.3723], ["C", 0.0, 0.8333, 0.3723], ["C", 0.0, 0.3333, 0.3723], ["H", 0.1667, 0.6667, 0.3484], ["H", 0.3333, 0.0, 0.3484], ["H", 0.1667, 0.1667, 0.3484], ["H", 0.3333, 0.5, 0.3484], ["H", 0.5, 0.8333, 0.3484], ["H", 0.5, 0.3333, 0.3484], ["H", 0.6667, 0.6667, 0.3484], ["H", 0.8333, 0.0, 0.3484], ["H", 0.6667, 0.1667, 0.3484], ["H", 0.8333, 0.5, 0.3484], ["H", 0.0, 0.8333, 0.3484], ["H", 0.0, 0.3333, 0.3484], ["Si", 0.0045, 0.4978, 0.0024], ["Si", 0.1737, 0.8318, 0.9979], ["Si", 0.9993, 0.0031, 0.999], ["Si", 0.1692, 0.3338, 0.0007], ["Si", 0.3375, 0.6674, 0.9995], ["Si", 0.3317, 0.1636, 0.9995], ["Si", 0.4989, 0.4975, 0.0007], ["Si", 0.6669, 0.828, 0.9988], ["Si", 0.5057, 0.0013, 0.9997], ["Si", 0.6626, 0.3336, 0.0007], ["Si", 0.8337, 0.6613, 0.9992], ["Si", 0.8364, 0.1762, 0.0003], ["C", 0.1704, 0.6673, 0.0137], ["C", 0.3355, 0.9983, 0.0132], ["C", 0.1669, 0.1649, 0.0142], ["C", 0.335, 0.5021, 0.0142], ["C", 0.503, 0.8327, 0.0134], ["C", 0.4972, 0.3305, 0.0144], ["C", 0.6696, 0.6648, 0.0138], ["C", 0.8311, 0.002, 0.0124], ["C", 0.6683, 0.1701, 0.014], ["C", 0.8341, 0.4974, 0.0141], ["C", 0.0027, 0.8328, 0.0108], ["C", 0.0024, 0.3325, 0.0156], ["Si", 0.168, 0.6674, 0.0561], ["Si", 0.3332, 0.9994, 0.0556], ["Si", 0.1667, 0.1662, 0.056], ["Si", 0.3337, 0.5008, 0.0562], ["Si", 0.5005, 0.833, 0.0558], ["Si", 0.4991, 0.3324, 0.0563], ["Si", 0.6674, 0.6666, 0.0559], ["Si", 0.8328, 0.0006, 0.0555], ["Si", 0.6669, 0.1673, 0.0563], ["Si", 0.8329, 0.4994, 0.0563], ["Si", 0.0008, 0.8335, 0.055], ["Si", 0.0002, 0.3327, 0.0569], ["C", 0.1667, 0.5, 0.07], ["C", 0.3333, 0.8333, 0.07], ["C", 0.1667, 1.0, 0.07], ["C", 0.3333, 0.3333, 0.07], ["C", 0.5, 0.6667, 0.07], ["C", 0.5, 0.1667, 0.07], ["C", 0.6667, 0.5, 0.07], ["C", 0.8333, 0.8333, 0.07], ["C", 0.6667, 1.0, 0.07], ["C", 0.8333, 0.3333, 0.07], ["C", 0.0, 0.6667, 0.07], ["C", 0.0, 0.1667, 0.07], ["Si", 0.1667, 0.5, 0.1122], ["Si", 0.3333, 0.8333, 0.1122], ["Si", 0.1667, 1.0, 0.1122], ["Si", 0.3333, 0.3333, 0.1122], ["Si", 0.5, 0.6667, 0.1122], ["Si", 0.5, 0.1667, 0.1122], ["Si", 0.6667, 0.5, 0.1122], ["Si", 0.8333, 0.8333, 0.1122], ["Si", 0.6667, 1.0, 0.1122], ["Si", 0.8333, 0.3333, 0.1122], ["Si", 0.0, 0.6667, 0.1122], ["Si", 0.0, 0.1667, 0.1122], ["C", 0.1667, 0.6667, 0.1263], ["C", 0.3333, 0.0, 0.1263], ["C", 0.1667, 0.1667, 0.1263], ["C", 0.3333, 0.5, 0.1263], ["C", 0.5, 0.8333, 0.1263], ["C", 0.5, 0.3333, 0.1263], ["C", 0.6667, 0.6667, 0.1263], ["C", 0.8333, 0.0, 0.1263], ["C", 0.6667, 0.1667, 0.1263], ["C", 0.8333, 0.5, 0.1263], ["C", 0.0, 0.8333, 0.1263], ["C", 0.0, 0.3333, 0.1263], ["Si", 0.1667, 0.6667, 0.1684], ["Si", 0.3333, 0.0, 0.1684], ["Si", 0.1667, 0.1667, 0.1684], ["Si", 0.3333, 0.5, 0.1684], ["Si", 0.5, 0.8333, 0.1684], ["Si", 0.5, 0.3333, 0.1684], ["Si", 0.6667, 0.6667, 0.1684], ["Si", 0.8333, 0.0, 0.1684], ["Si", 0.6667, 0.1667, 0.1684], ["Si", 0.8333, 0.5, 0.1684], ["Si", 0.0, 0.8333, 0.1684], ["Si", 0.0, 0.3333, 0.1684], ["C", 1.0, 0.5, 0.1823], ["C", 0.1667, 0.8333, 0.1823], ["C", 0.0, 0.0, 0.1823], ["C", 0.1667, 0.3333, 0.1823], ["C", 0.3333, 0.6667, 0.1823], ["C", 0.3333, 0.1667, 0.1823], ["C", 0.5, 0.5, 0.1823], ["C", 0.6667, 0.8333, 0.1823], ["C", 0.5, 1.0, 0.1823], ["C", 0.6667, 0.3333, 0.1823], ["C", 0.8333, 0.6667, 0.1823], ["C", 0.8333, 0.1667, 0.1823], ["Si", 1.0, 0.5, 0.2245], ["Si", 0.1667, 0.8333, 0.2245], ["Si", 0.0, 0.0, 0.2245], ["Si", 0.1667, 0.3333, 0.2245], ["Si", 0.3333, 0.6667, 0.2245], ["Si", 0.3333, 0.1667, 0.2245], ["Si", 0.5, 0.5, 0.2245], ["Si", 0.6667, 0.8333, 0.2245], ["Si", 0.5, 1.0, 0.2245], ["Si", 0.6667, 0.3333, 0.2245], ["Si", 0.8333, 0.6667, 0.2245], ["Si", 0.8333, 0.1667, 0.2245], ["C", 0.1667, 0.6667, 0.2385], ["C", 0.3333, 0.0, 0.2385], ["C", 0.1667, 0.1667, 0.2385], ["C", 0.3333, 0.5, 0.2385], ["C", 0.5, 0.8333, 0.2385], ["C", 0.5, 0.3333, 0.2385], ["C", 0.6667, 0.6667, 0.2385], ["C", 0.8333, 0.0, 0.2385], ["C", 0.6667, 0.1667, 0.2385], ["C", 0.8333, 0.5, 0.2385], ["C", 0.0, 0.8333, 0.2385], ["C", 0.0, 0.3333, 0.2385], ["H", 0.1667, 0.6667, 0.2624], ["H", 0.3333, 0.0, 0.2624], ["H", 0.1667, 0.1667, 0.2624], ["H", 0.3333, 0.5, 0.2624], ["H", 0.5, 0.8333, 0.2624], ["H", 0.5, 0.3333, 0.2624], ["H", 0.6667, 0.6667, 0.2624], ["H", 0.8333, 0.0, 0.2624], ["H", 0.6667, 0.1667, 0.2624], ["H", 0.8333, 0.5, 0.2624], ["H", 0.0, 0.8333, 0.2624], ["H", 0.0, 0.3333, 0.2624], ["Er", 0.2879, 0.7717, 0.8083], ["O", 0.9952, 0.0179, 0.648], ["O", 0.2952, 0.4514, 0.8243], ["O", 0.3203, 0.1743, 0.6492], ["O", 0.8428, 0.4276, 0.9241], ["Er", 0.9461, 0.2331, 0.685], ["Si", 0.6389, 0.1159, 0.8604], ["O", 0.8251, 0.6315, 0.9625], ["O", 0.1575, 0.6125, 0.9175], ["O", 0.7633, 0.0045, 0.6957], ["O", 0.6516, 0.3421, 0.963], ["O", 0.485, 0.0384, 0.7565], ["Si", 0.9389, 0.3637, 0.9411], ["O", 0.6267, 0.1985, 0.8899], ["O", 0.098, 0.9301, 0.7711], ["O", 0.6266, 0.8626, 0.9053], ["Si", 0.381, 0.458, 0.7215], ["O", 0.8007, 0.6027, 0.7612], ["O", 0.6721, 0.5299, 0.8237], ["O", 0.9682, 0.1946, 0.7372], ["O", 0.7813, 0.7653, 0.72], ["O", 0.5389, 0.85, 0.734], ["O", 0.6647, 0.3288, 0.6493], ["O", 0.3446, 0.6798, 0.9616], ["O", 0.3034, 0.3982, 0.9043], ["Er", 0.5177, 0.8657, 0.6807], ["O", 0.3808, 0.5697, 0.6953], ["O", 0.3316, 0.1717, 0.9024], ["O", 0.1664, 0.3346, 0.9652], ["O", 0.6553, 0.8182, 0.6474], ["O", 0.339, 0.8758, 0.7083], ["Er", 0.936, 0.0263, 0.8555], ["Si", 0.2039, 0.2786, 0.8228], ["Si", 0.3277, 0.1711, 0.6855], ["O", 0.4809, 0.1806, 0.6935], ["Er", 0.8697, 0.271, 0.8081], ["O", 0.2506, 0.412, 0.745], ["Si", 0.3417, 0.2996, 0.8819], ["O", 0.0477, 0.4401, 0.7153], ["O", 0.3184, 0.9922, 0.8089], ["Er", 0.1611, 0.4834, 0.8827], ["O", 0.5003, 0.9928, 0.6472], ["Er", 0.7237, 0.0793, 0.7408], ["O", 0.4966, 0.7689, 0.808], ["O", 0.3274, 0.1568, 0.9629], ["Er", 0.5191, 0.6183, 0.9284], ["O", 0.6664, 0.8135, 0.9623], ["O", 0.7359, 0.0261, 0.7902], ["Er", 0.1372, 0.8603, 0.7271], ["Er", 0.8346, 0.8599, 0.6775], ["Er", 0.5188, 0.5965, 0.8369], ["O", 0.5222, 0.0146, 0.9639], ["Er", 0.8573, 0.4616, 0.7336], ["O", 0.4151, 0.6634, 0.8798], ["Si", 0.4057, 0.8769, 0.7408], ["O", 0.2663, 0.1953, 0.8011], ["O", 0.7438, 0.8333, 0.8301], ["O", 0.2637, 0.7712, 0.7603], ["O", 0.6314, 0.2127, 0.8322], ["Er", 0.5203, 0.199, 0.7893], ["O", 0.4764, 0.5004, 0.6467], ["Si", 0.001, 0.6667, 0.6624], ["Si", 0.6684, 0.8606, 0.8001], ["Si", 0.6988, 0.6622, 0.7468], ["O", 0.0136, 0.4893, 0.9663], ["Si", 0.1768, 0.0094, 0.8015], ["O", 0.838, 0.1868, 0.6451], ["O", 0.4959, 0.4947, 0.965], ["O", 0.0394, 0.658, 0.8085], ["O", 0.0029, 0.3072, 0.9156], ["O", 0.0307, 0.414, 0.7745], ["Si", 0.0787, 0.3667, 0.7445], ["O", 0.53, 0.5345, 0.7407], ["O", 0.6617, 0.5155, 0.9144], ["O", 0.1961, 0.8198, 0.9608], ["O", 0.8437, 0.208, 0.9624], ["O", 0.9897, 0.0153, 0.9629], ["O", 0.1875, 0.6711, 0.8536], ["O", 0.7329, 0.2825, 0.7699], ["Si", 0.3434, 0.5152, 0.6606], ["O", 0.9399, 0.432, 0.8489], ["Si", 0.4785, 0.8332, 0.8891], ["O", 0.1868, 0.3731, 0.6494], ["Er", 0.4768, 0.128, 0.9306], ["O", 0.3447, 0.6601, 0.6466], ["O", 0.9963, 0.5219, 0.6482], ["Si", 0.2602, 0.7399, 0.9392], ["O", 0.2055, 0.2242, 0.8579], ["O", 0.7523, 0.2506, 0.7026], ["O", 0.9122, 0.6553, 0.8583], ["O", 0.4889, 0.4044, 0.8651], ["O", 0.702, 0.7626, 0.7762], ["Er", 0.8692, 0.7209, 0.8063], ["Er", 0.7142, 0.4375, 0.8663], ["O", 0.8591, 0.6765, 0.648], ["Si", 0.0207, 0.6089, 0.8434], ["O", 0.3819, 0.8634, 0.915], ["Er", 0.1619, 0.1835, 0.9337], ["O", 0.0319, 0.2068, 0.8194], ["O", 0.3452, 0.3221, 0.7], ["O", 0.504, 0.9452, 0.8619], ["O", 0.697, 0.4526, 0.703], ["O", 0.0519, 0.9452, 0.8267], ["O", 0.7889, 0.1175, 0.8553], ["Er", 0.8094, 0.0063, 0.9339], ["O", 0.1857, 0.0404, 0.7003], ["Si", 0.6469, 0.3041, 0.6856], ["Si", 0.7472, 0.4887, 0.9412], ["O", 0.1427, 0.8078, 0.6478], ["O", 0.9955, 0.6775, 0.6979], ["O", 0.9713, 0.0339, 0.9026]]}, "structure_after_r2scan": {"lattice_angstrom": [[9.228, 5.328, 0.0], [-9.228, 5.328, 0.0], [0.0, 0.0, 44.868]], "sites_fractional": [["Si", 0.9982, 0.5004, 0.6108], ["Si", 0.1639, 0.8322, 0.6111], ["Si", 0.9975, 0.0034, 0.6124], ["Si", 0.1664, 0.3373, 0.6109], ["Si", 0.3348, 0.669, 0.6091], ["Si", 0.3295, 0.1665, 0.613], ["Si", 0.4978, 0.4986, 0.6102], ["Si", 0.6648, 0.832, 0.611], ["Si", 0.5003, 0.0001, 0.6117], ["Si", 0.6649, 0.3294, 0.6129], ["Si", 0.8351, 0.6673, 0.6103], ["Si", 0.831, 0.1675, 0.6103], ["C", 0.1664, 0.6668, 0.5969], ["C", 0.3311, 0.0003, 0.5985], ["C", 0.1657, 0.1695, 0.5981], ["C", 0.3327, 0.5008, 0.5959], ["C", 0.5001, 0.8338, 0.5964], ["C", 0.4988, 0.3316, 0.5984], ["C", 0.6668, 0.6651, 0.5975], ["C", 0.8308, 0.9994, 0.5969], ["C", 0.6644, 0.1668, 0.5967], ["C", 0.8307, 0.4981, 0.5974], ["C", 0.9996, 0.836, 0.597], ["C", 0.0008, 0.336, 0.5971], ["Si", 0.1666, 0.6666, 0.5547], ["Si", 0.3327, 0.0002, 0.5555], ["Si", 0.1663, 0.1671, 0.5554], ["Si", 0.3328, 0.4997, 0.5542], ["Si", 0.5004, 0.8338, 0.5546], ["Si", 0.4998, 0.3325, 0.5554], ["Si", 0.667, 0.6664, 0.5549], ["Si", 0.8326, 0.9995, 0.555], ["Si", 0.6659, 0.1667, 0.555], ["Si", 0.8324, 0.499, 0.555], ["Si", 1.0, 0.8343, 0.555], ["Si", 0.0005, 0.3341, 0.5548], ["C", 0.1667, 0.5, 0.5408], ["C", 0.3333, 0.8333, 0.5408], ["C", 0.1667, 1.0, 0.5408], ["C", 0.3333, 0.3333, 0.5408], ["C", 0.5, 0.6667, 0.5408], ["C", 0.5, 0.1667, 0.5408], ["C", 0.6667, 0.5, 0.5408], ["C", 0.8333, 0.8333, 0.5408], ["C", 0.6667, 1.0, 0.5408], ["C", 0.8333, 0.3333, 0.5408], ["C", 0.0, 0.6667, 0.5408], ["C", 0.0, 0.1667, 0.5408], ["Si", 0.1667, 0.5, 0.4985], ["Si", 0.3333, 0.8333, 0.4985], ["Si", 0.1667, 1.0, 0.4985], ["Si", 0.3333, 0.3333, 0.4985], ["Si", 0.5, 0.6667, 0.4985], ["Si", 0.5, 0.1667, 0.4985], ["Si", 0.6667, 0.5, 0.4985], ["Si", 0.8333, 0.8333, 0.4985], ["Si", 0.6667, 1.0, 0.4985], ["Si", 0.8333, 0.3333, 0.4985], ["Si", 0.0, 0.6667, 0.4985], ["Si", 0.0, 0.1667, 0.4985], ["C", 0.1667, 0.6667, 0.4845], ["C", 0.3333, 0.0, 0.4845], ["C", 0.1667, 0.1667, 0.4845], ["C", 0.3333, 0.5, 0.4845], ["C", 0.5, 0.8333, 0.4845], ["C", 0.5, 0.3333, 0.4845], ["C", 0.6667, 0.6667, 0.4845], ["C", 0.8333, 0.0, 0.4845], ["C", 0.6667, 0.1667, 0.4845], ["C", 0.8333, 0.5, 0.4845], ["C", 0.0, 0.8333, 0.4845], ["C", 0.0, 0.3333, 0.4845], ["Si", 0.1667, 0.6667, 0.4424], ["Si", 0.3333, 0.0, 0.4424], ["Si", 0.1667, 0.1667, 0.4424], ["Si", 0.3333, 0.5, 0.4424], ["Si", 0.5, 0.8333, 0.4424], ["Si", 0.5, 0.3333, 0.4424], ["Si", 0.6667, 0.6667, 0.4424], ["Si", 0.8333, 0.0, 0.4424], ["Si", 0.6667, 0.1667, 0.4424], ["Si", 0.8333, 0.5, 0.4424], ["Si", 0.0, 0.8333, 0.4424], ["Si", 0.0, 0.3333, 0.4424], ["C", 1.0, 0.5, 0.4285], ["C", 0.1667, 0.8333, 0.4285], ["C", 0.0, 0.0, 0.4285], ["C", 0.1667, 0.3333, 0.4285], ["C", 0.3333, 0.6667, 0.4285], ["C", 0.3333, 0.1667, 0.4285], ["C", 0.5, 0.5, 0.4285], ["C", 0.6667, 0.8333, 0.4285], ["C", 0.5, 1.0, 0.4285], ["C", 0.6667, 0.3333, 0.4285], ["C", 0.8333, 0.6667, 0.4285], ["C", 0.8333, 0.1667, 0.4285], ["Si", 1.0, 0.5, 0.3863], ["Si", 0.1667, 0.8333, 0.3863], ["Si", 0.0, 0.0, 0.3863], ["Si", 0.1667, 0.3333, 0.3863], ["Si", 0.3333, 0.6667, 0.3863], ["Si", 0.3333, 0.1667, 0.3863], ["Si", 0.5, 0.5, 0.3863], ["Si", 0.6667, 0.8333, 0.3863], ["Si", 0.5, 1.0, 0.3863], ["Si", 0.6667, 0.3333, 0.3863], ["Si", 0.8333, 0.6667, 0.3863], ["Si", 0.8333, 0.1667, 0.3863], ["C", 0.1667, 0.6667, 0.3723], ["C", 0.3333, 0.0, 0.3723], ["C", 0.1667, 0.1667, 0.3723], ["C", 0.3333, 0.5, 0.3723], ["C", 0.5, 0.8333, 0.3723], ["C", 0.5, 0.3333, 0.3723], ["C", 0.6667, 0.6667, 0.3723], ["C", 0.8333, 0.0, 0.3723], ["C", 0.6667, 0.1667, 0.3723], ["C", 0.8333, 0.5, 0.3723], ["C", 0.0, 0.8333, 0.3723], ["C", 0.0, 0.3333, 0.3723], ["H", 0.1667, 0.6667, 0.3484], ["H", 0.3333, 0.0, 0.3484], ["H", 0.1667, 0.1667, 0.3484], ["H", 0.3333, 0.5, 0.3484], ["H", 0.5, 0.8333, 0.3484], ["H", 0.5, 0.3333, 0.3484], ["H", 0.6667, 0.6667, 0.3484], ["H", 0.8333, 0.0, 0.3484], ["H", 0.6667, 0.1667, 0.3484], ["H", 0.8333, 0.5, 0.3484], ["H", 0.0, 0.8333, 0.3484], ["H", 0.0, 0.3333, 0.3484], ["Si", 0.0029, 0.4967, 0.0022], ["Si", 0.1727, 0.8311, 0.9981], ["Si", 0.9991, 0.0024, 0.9985], ["Si", 0.1684, 0.3324, 0.9997], ["Si", 0.3368, 0.6671, 0.9996], ["Si", 0.3321, 0.1628, 0.9993], ["Si", 0.498, 0.498, 0.0003], ["Si", 0.6683, 0.8295, 0.9986], ["Si", 0.5044, 0.001, 0.9996], ["Si", 0.6621, 0.3336, 0.0008], ["Si", 0.8333, 0.6609, 0.9993], ["Si", 0.8347, 0.1747, 0.0004], ["C", 0.169, 0.6661, 0.0137], ["C", 0.3346, 0.9976, 0.0134], ["C", 0.1669, 0.1643, 0.0137], ["C", 0.3335, 0.5009, 0.0139], ["C", 0.5031, 0.8327, 0.0132], ["C", 0.4969, 0.331, 0.0142], ["C", 0.6692, 0.6649, 0.0136], ["C", 0.8317, 0.0021, 0.0124], ["C", 0.6674, 0.1697, 0.014], ["C", 0.8337, 0.4972, 0.0141], ["C", 0.002, 0.8324, 0.0107], ["C", 0.002, 0.3318, 0.0152], ["Si", 0.1676, 0.667, 0.056], ["Si", 0.3331, 0.9993, 0.0556], ["Si", 0.1667, 0.1661, 0.0557], ["Si", 0.3332, 0.5003, 0.0559], ["Si", 0.5006, 0.833, 0.0556], ["Si", 0.499, 0.3326, 0.0561], ["Si", 0.6671, 0.6665, 0.0558], ["Si", 0.8328, 0.0007, 0.0554], ["Si", 0.6668, 0.1674, 0.0562], ["Si", 0.8328, 0.4992, 0.0563], ["Si", 0.0007, 0.8334, 0.0549], ["Si", 0.0003, 0.3324, 0.0566], ["C", 0.1667, 0.5, 0.07], ["C", 0.3333, 0.8333, 0.07], ["C", 0.1667, 1.0, 0.07], ["C", 0.3333, 0.3333, 0.07], ["C", 0.5, 0.6667, 0.07], ["C", 0.5, 0.1667, 0.07], ["C", 0.6667, 0.5, 0.07], ["C", 0.8333, 0.8333, 0.07], ["C", 0.6667, 1.0, 0.07], ["C", 0.8333, 0.3333, 0.07], ["C", 0.0, 0.6667, 0.07], ["C", 0.0, 0.1667, 0.07], ["Si", 0.1667, 0.5, 0.1122], ["Si", 0.3333, 0.8333, 0.1122], ["Si", 0.1667, 1.0, 0.1122], ["Si", 0.3333, 0.3333, 0.1122], ["Si", 0.5, 0.6667, 0.1122], ["Si", 0.5, 0.1667, 0.1122], ["Si", 0.6667, 0.5, 0.1122], ["Si", 0.8333, 0.8333, 0.1122], ["Si", 0.6667, 1.0, 0.1122], ["Si", 0.8333, 0.3333, 0.1122], ["Si", 0.0, 0.6667, 0.1122], ["Si", 0.0, 0.1667, 0.1122], ["C", 0.1667, 0.6667, 0.1263], ["C", 0.3333, 0.0, 0.1263], ["C", 0.1667, 0.1667, 0.1263], ["C", 0.3333, 0.5, 0.1263], ["C", 0.5, 0.8333, 0.1263], ["C", 0.5, 0.3333, 0.1263], ["C", 0.6667, 0.6667, 0.1263], ["C", 0.8333, 0.0, 0.1263], ["C", 0.6667, 0.1667, 0.1263], ["C", 0.8333, 0.5, 0.1263], ["C", 0.0, 0.8333, 0.1263], ["C", 0.0, 0.3333, 0.1263], ["Si", 0.1667, 0.6667, 0.1684], ["Si", 0.3333, 0.0, 0.1684], ["Si", 0.1667, 0.1667, 0.1684], ["Si", 0.3333, 0.5, 0.1684], ["Si", 0.5, 0.8333, 0.1684], ["Si", 0.5, 0.3333, 0.1684], ["Si", 0.6667, 0.6667, 0.1684], ["Si", 0.8333, 0.0, 0.1684], ["Si", 0.6667, 0.1667, 0.1684], ["Si", 0.8333, 0.5, 0.1684], ["Si", 0.0, 0.8333, 0.1684], ["Si", 0.0, 0.3333, 0.1684], ["C", 1.0, 0.5, 0.1823], ["C", 0.1667, 0.8333, 0.1823], ["C", 0.0, 0.0, 0.1823], ["C", 0.1667, 0.3333, 0.1823], ["C", 0.3333, 0.6667, 0.1823], ["C", 0.3333, 0.1667, 0.1823], ["C", 0.5, 0.5, 0.1823], ["C", 0.6667, 0.8333, 0.1823], ["C", 0.5, 1.0, 0.1823], ["C", 0.6667, 0.3333, 0.1823], ["C", 0.8333, 0.6667, 0.1823], ["C", 0.8333, 0.1667, 0.1823], ["Si", 1.0, 0.5, 0.2245], ["Si", 0.1667, 0.8333, 0.2245], ["Si", 0.0, 0.0, 0.2245], ["Si", 0.1667, 0.3333, 0.2245], ["Si", 0.3333, 0.6667, 0.2245], ["Si", 0.3333, 0.1667, 0.2245], ["Si", 0.5, 0.5, 0.2245], ["Si", 0.6667, 0.8333, 0.2245], ["Si", 0.5, 1.0, 0.2245], ["Si", 0.6667, 0.3333, 0.2245], ["Si", 0.8333, 0.6667, 0.2245], ["Si", 0.8333, 0.1667, 0.2245], ["C", 0.1667, 0.6667, 0.2385], ["C", 0.3333, 0.0, 0.2385], ["C", 0.1667, 0.1667, 0.2385], ["C", 0.3333, 0.5, 0.2385], ["C", 0.5, 0.8333, 0.2385], ["C", 0.5, 0.3333, 0.2385], ["C", 0.6667, 0.6667, 0.2385], ["C", 0.8333, 0.0, 0.2385], ["C", 0.6667, 0.1667, 0.2385], ["C", 0.8333, 0.5, 0.2385], ["C", 0.0, 0.8333, 0.2385], ["C", 0.0, 0.3333, 0.2385], ["H", 0.1667, 0.6667, 0.2624], ["H", 0.3333, 0.0, 0.2624], ["H", 0.1667, 0.1667, 0.2624], ["H", 0.3333, 0.5, 0.2624], ["H", 0.5, 0.8333, 0.2624], ["H", 0.5, 0.3333, 0.2624], ["H", 0.6667, 0.6667, 0.2624], ["H", 0.8333, 0.0, 0.2624], ["H", 0.6667, 0.1667, 0.2624], ["H", 0.8333, 0.5, 0.2624], ["H", 0.0, 0.8333, 0.2624], ["H", 0.0, 0.3333, 0.2624], ["Er", 0.2775, 0.7412, 0.8061], ["O", 0.9914, 0.0079, 0.6484], ["O", 0.3117, 0.4275, 0.8202], ["O", 0.319, 0.1699, 0.6492], ["O", 0.8373, 0.4247, 0.9236], ["Er", 0.9372, 0.224, 0.6857], ["Si", 0.6374, 0.1016, 0.8597], ["O", 0.8252, 0.6316, 0.9625], ["O", 0.1558, 0.6157, 0.9181], ["O", 0.7626, 0.9975, 0.6954], ["O", 0.6504, 0.3426, 0.9627], ["O", 0.4815, 0.0143, 0.7557], ["Si", 0.931, 0.36, 0.9412], ["O", 0.6275, 0.188, 0.889], ["O", 0.093, 0.9013, 0.769], ["O", 0.6348, 0.8696, 0.9061], ["Si", 0.3754, 0.4471, 0.7213], ["O", 0.793, 0.5863, 0.7611], ["O", 0.6722, 0.5223, 0.825], ["O", 0.9609, 0.1826, 0.7373], ["O", 0.7783, 0.7548, 0.7196], ["O", 0.5422, 0.8358, 0.7319], ["O", 0.6645, 0.3249, 0.6495], ["O", 0.3444, 0.6803, 0.9618], ["O", 0.278, 0.3668, 0.9006], ["Er", 0.5214, 0.8635, 0.6793], ["O", 0.3717, 0.5565, 0.6952], ["O", 0.3319, 0.1594, 0.9028], ["O", 0.1648, 0.3285, 0.9642], ["O", 0.6565, 0.8154, 0.6475], ["O", 0.3393, 0.8594, 0.7073], ["Er", 0.9392, 0.0172, 0.8542], ["Si", 0.2077, 0.2562, 0.8202], ["Si", 0.326, 0.1614, 0.6854], ["O", 0.4791, 0.1703, 0.6931], ["Er", 0.8627, 0.248, 0.8074], ["O", 0.2439, 0.4004, 0.7446], ["Si", 0.3361, 0.2788, 0.8802], ["O", 0.0361, 0.4276, 0.7164], ["O", 0.3088, 0.9598, 0.8075], ["Er", 0.1629, 0.4794, 0.8868], ["O", 0.5017, 0.9908, 0.6472], ["Er", 0.7195, 0.0633, 0.7406], ["O", 0.4917, 0.7501, 0.8087], ["O", 0.3304, 0.1549, 0.9626], ["Er", 0.5455, 0.638, 0.9297], ["O", 0.6752, 0.8208, 0.9619], ["O", 0.7294, 0.0081, 0.7895], ["Er", 0.1411, 0.8458, 0.7254], ["Er", 0.8316, 0.8525, 0.6774], ["Er", 0.5165, 0.5798, 0.8378], ["O", 0.5193, 0.0149, 0.964], ["Er", 0.8458, 0.4419, 0.7352], ["O", 0.4167, 0.6555, 0.8848], ["Si", 0.405, 0.8541, 0.7396], ["O", 0.2609, 0.1664, 0.7977], ["O", 0.743, 0.8202, 0.8302], ["O", 0.264, 0.7447, 0.7588], ["O", 0.6208, 0.1874, 0.8306], ["Er", 0.5098, 0.1663, 0.7888], ["O", 0.474, 0.4976, 0.6467], ["Si", 0.9989, 0.6625, 0.6621], ["Si", 0.6637, 0.8435, 0.8005], ["Si", 0.6952, 0.65, 0.7463], ["O", 0.0077, 0.4859, 0.966], ["Si", 0.1696, 0.9814, 0.7995], ["O", 0.8396, 0.184, 0.6453], ["O", 0.4953, 0.4988, 0.9645], ["O", 0.0342, 0.6458, 0.8076], ["O", 0.9924, 0.3026, 0.9154], ["O", 0.0243, 0.3987, 0.7754], ["Si", 0.0719, 0.3545, 0.745], ["O", 0.525, 0.5257, 0.7402], ["O", 0.6652, 0.523, 0.9143], ["O", 0.1949, 0.8199, 0.9611], ["O", 0.8383, 0.2044, 0.9622], ["O", 0.9902, 0.0146, 0.9622], ["O", 0.1759, 0.6264, 0.8506], ["O", 0.725, 0.261, 0.7692], ["Si", 0.3401, 0.5114, 0.6602], ["O", 0.9106, 0.4066, 0.8448], ["Si", 0.4813, 0.8297, 0.8908], ["O", 0.1848, 0.3702, 0.6491], ["Er", 0.483, 0.1303, 0.9308], ["O", 0.3458, 0.659, 0.6467], ["O", 0.9951, 0.5187, 0.6479], ["Si", 0.2615, 0.7421, 0.9398], ["O", 0.2141, 0.1942, 0.8541], ["O", 0.7469, 0.237, 0.7027], ["O", 0.9136, 0.6381, 0.8588], ["O", 0.4887, 0.3931, 0.8662], ["O", 0.6996, 0.748, 0.7763], ["Er", 0.8631, 0.7058, 0.8058], ["Er", 0.7138, 0.4277, 0.8654], ["O", 0.8569, 0.6732, 0.6479], ["Si", 0.0106, 0.5834, 0.8415], ["O", 0.3844, 0.8639, 0.9156], ["Er", 0.1682, 0.1772, 0.9338], ["O", 0.0353, 0.1955, 0.8189], ["O", 0.3418, 0.3095, 0.7007], ["O", 0.5023, 0.9308, 0.8621], ["O", 0.6947, 0.4399, 0.704], ["O", 0.0425, 0.9258, 0.8243], ["O", 0.7871, 0.1019, 0.8539], ["Er", 0.8219, 0.0167, 0.9327], ["O", 0.1874, 0.0272, 0.7002], ["Si", 0.6451, 0.2944, 0.6856], ["Si", 0.7462, 0.4899, 0.941], ["O", 0.1404, 0.8039, 0.6476], ["O", 0.9937, 0.6706, 0.6975], ["O", 0.9781, 0.0383, 0.9014]]}, "definitions": "The barrier for holes is the channel's valence edge less the insulator's, and that for electrons is the insulator's conduction edge less the channel's. By our own rule, the glass's valence edge passes over one filled level for every 20 anions, which in oxides usually puts it 0.2 to 0.7 eV under the highest, and with nitrogen can put it further. Its conduction edge passes over up to as many empty levels that are spread over fewer than ten atoms.", "run_times": ["r²SCAN and HSE06 on the channel's crystal in our DFT code (8 atoms): 8 s on 16 vCPUs (Intel Xeon).", "melt, quench and vibrations of the glass with PET-MAD, 6 runs (110 atoms): 1,765 to 1,879 s each on 4 vCPUs (AMD EPYC).", "r²SCAN relaxation of the glass in our DFT code, 6 runs (110 atoms): 159 to 420 s each on 16 vCPUs (AMD EPYC, Intel Xeon).", "levels of the glass in our DFT code, once with HSE06 and twice with dielectric-dependent PBE0, 6 runs (110 atoms): 327 to 532 s each on 16 vCPUs (AMD EPYC, Intel Xeon).", "melt and quench of the insulator on the channel with PET-MAD, 10 runs (279 atoms): 1,216 to 1,776 s each on 16 vCPUs (AMD EPYC).", "r²SCAN relaxation of the stack in our DFT code, 10 runs (375 atoms): 235 to 571 s each on 16 vCPUs (AMD EPYC, Intel Xeon)."]}